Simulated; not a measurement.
{"formula": "GaSe", "space_group": "P6_3mc", "property": "lattice thermal conductivity", "of": {"temperature_K": 600}, "method": {"name": "the phonons' Boltzmann equation with three-phonon, four-phonon and isotope scattering, and wave-like tunnelling between branches, on forces from r²SCAN+rVV10", "program": "The DFT code, phono3py 4.13 and FourPhonon 1.3, with our own scripts for the force constants", "known_error": "In our test of r²SCAN+rVV10 near 300 K on 14 crystals of layers or chains, and none of molecules, it was typically a factor of 1.4 from the measured value, and mostly too high."}, "notes": ["The conductivity is a mean over directions, for the perfect lattice as it is at 0 K, whether or not that survives to this temperature.", "The force constants were fitted to the forces in 84 randomly displaced supercells, with Born charges found by perturbation theory with r²SCAN.", "Across weak bonds the value is the least sure: in three layered crystals, other random supercells moved it by 11 to 24%, and the ratio of the best direction to the worst by up to 37%.", "The strongest bonds set the cubic forces' share, which says little of a loosely held atom.", "The carriers' medians are weighted by the heat that each mode carries, and that of the free path needn't be the product of the other two. These medians follow whichever modes still carry the heat, so more scattering can raise them.", "The carriers' speed along a direction is only its part that way, and the figures that name no direction are of the mean.", "Branches are counted from the lowest at each wavevector.", "The phonons' mesh has 507 wavevectors, and a listed mode's share of the heat is that of all its equivalent wavevectors together. The modes nearest Γ also stand for the longer waves that the mesh misses, so their shares, and those of the lowest frequencies, depend on the mesh. The four-phonon rates are sampled at random, so the lifetime and share of a mode that is scattered mostly that way can be far off.", "Tunnelling between branches is in the conductivity, and is left out of the shares of the heat and of the medians.", "The grains' walls are taken to scatter every phonon. The values by axis within one grain have the bulk crystal's tunnelling.", "An element's sites are numbered in the order in which the structure lists them.", "Wavevectors q are in the reciprocal axes of the conventional cell.", "The remaining notes are on the crystal's structure and ground state.", "The gap in r²SCAN+rVV10 is typically 20 to 30% too narrow, by our tests."], "caution": "Some of these results are doubtful; see the notes after them.", "structure": {"cell": {"a": 3.755, "c": 32.175}, "sites": [["Ga", "2a", 0, 0, 0], ["Ga", "2a", 0, 0, 0.0756], ["Ga", "2b", "1/3", "2/3", 0.2496], ["Ga", "2b", "1/3", "2/3", 0.3252], ["Se", "2a", 0, 0, 0.2137], ["Se", "2a", 0, 0, 0.3612], ["Se", "2b", "1/3", "2/3", 0.464], ["Se", "2b", "1/3", "2/3", 0.6116]], "relaxed_in": "r²SCAN+rVV10", "starting_structure": "a measured one from the Crystallography Open Database"}, "values": {"conductivity_W_per_m_K": 7.7, "conductivity_by_axis_W_per_m_K": {"a": 11, "b": 11, "c": 0.64}, "isotopically_pure_conductivity_W_per_m_K": 7.8, "conductivity_in_100_nm_grains_W_per_m_K": 4.7, "conductivity_by_axis_within_one_100_nm_grain_W_per_m_K": {"a": 6.9, "b": 6.9, "c": 0.41}, "frequency_below_which_heat_is_carried_in_100_nm_grains_cm-1": {"50%": 63, "90%": 107}, "percent_of_heat_by_the_lowest_three_branches_in_100_nm_grains": 17, "lattice_thermal_diffusivity_mm2_per_s": 4.6, "isochoric_heat_capacity_MJ_per_m3_K": 1.66, "heat_carriers": {"median_free_path_nm": 58, "median_speed_km_per_s": 2.1, "median_lifetime_ps": 22, "percent_of_heat_capacity_that_carries_half_the_heat": 2.3}, "heat_carriers_along_the_best_direction": {"median_speed_km_per_s": 1.7, "median_lifetime_ps": 22, "percent_of_heat_capacity_that_carries_half_the_heat": 1.5}, "heat_carriers_along_the_worst_direction": {"median_speed_km_per_s": 1.2, "median_lifetime_ps": 43, "percent_of_heat_capacity_that_carries_half_the_heat": 0.15}, "frequency_below_which_heat_is_carried_cm-1": {"50%": 53, "90%": 102}, "percent_of_heat_by_frequency_cm-1": {"0 to 40": 40, "40 to 60": 22, "60 to 80": 17, "80 to 100": 9, "100 to 120": 10, "over 120": 2}, "percent_of_heat_by_branch": {"1": 8, "2": 7, "3": 7, "4": 4, "5": 7, "6": 6, "7 to 48": 62}, "modes_that_carry_the_most_heat": [{"branch": 9, "at": "q = (1/13, 0, 1/3)", "equivalent_wavevectors": 12, "frequency_cm-1": 35, "speed_km_per_s": 4.2, "lifetime_ps": 47, "percent_of_heat": 5.4}, {"branch": 3, "at": "q = (1/13, 0, 1/3)", "equivalent_wavevectors": 12, "frequency_cm-1": 22, "speed_km_per_s": 2.5, "lifetime_ps": 88, "percent_of_heat": 3.6}, {"branch": 9, "at": "q = (1/13, 0, 0)", "equivalent_wavevectors": 6, "frequency_cm-1": 35, "speed_km_per_s": 4.2, "lifetime_ps": 43, "percent_of_heat": 2.9}, {"branch": 2, "at": "q = (1/13, 0, 0)", "equivalent_wavevectors": 6, "frequency_cm-1": 21, "speed_km_per_s": 2.5, "lifetime_ps": 110, "percent_of_heat": 2.6}, {"branch": 10, "at": "q = (1/13, 0, 1/3)", "equivalent_wavevectors": 12, "frequency_cm-1": 36, "speed_km_per_s": 4.0, "lifetime_ps": 39, "percent_of_heat": 2.5}, {"branch": 4, "at": "q = (1/13, 0, 1/3)", "equivalent_wavevectors": 12, "frequency_cm-1": 23, "speed_km_per_s": 2.4, "lifetime_ps": 61, "percent_of_heat": 1.4}, {"branch": 9, "at": "q = (1/13, 1/13, 1/3)", "equivalent_wavevectors": 12, "frequency_cm-1": 56, "speed_km_per_s": 3.1, "lifetime_ps": 28, "percent_of_heat": 1.4}, {"branch": 11, "at": "q = (1/13, 0, 1/3)", "equivalent_wavevectors": 12, "frequency_cm-1": 39, "speed_km_per_s": 3.6, "lifetime_ps": 21, "percent_of_heat": 1.3}], "heat_capacity_weighted_anharmonic_linewidth_percent_of_frequency": 1.8, "cubic_forces_at_classical_thermal_displacements_percent_of_harmonic": 25, "four_phonon_percent_of_heat_carrying_phonons_scattering": 16, "tunnelling_percent_of_conductivity": 1}, "ground_state": {"method": "r²SCAN+rVV10", "program": "dft", "energy_above_hull_meV_per_atom": 0, "magnetic_order": "none"}, "notes_on_the_results": {"notes": ["The conductivity would be 26% higher without four-phonon scattering, and 12% lower in the relaxation-time approximation.", "Our own correction for the longest sound waves, which phono3py's mesh samples poorly, gives 8% of the conductivity.", "By the fitted force constants, the lowest optical mode at Γ is 13 cm⁻¹, moving the atoms mostly perpendicular to c, with 53% of its kinetic energy on Se (16% on Se1 and 14% on Se2) and 47% on Ga (14% on Ga3 and 12% on Ga4); and the lowest mode of the waves that double the cell, at A, is 7 cm⁻¹, moving the atoms mostly perpendicular to c, with 53% of its kinetic energy on Se (13% on Se1 and 13% on Se2) and 47% on Ga (12% on Ga3 and 12% on Ga1). Under 40 cm⁻¹ the fit can be off by tens of cm⁻¹, and can hide a weak instability.", "In its harmonic spectrum, by frozen waves, a mode at Γ or on the zone's boundary is too soft, beside the calculation's noise, to be sure of its frequency or that it's real."]}, "run_times": {"this_property": ["Drawing of randomly displaced supercells: 2 s on 4 vCPUs (AMD EPYC).", "r²SCAN+rVV10 single point, 88 runs: from 16 s (48 atoms, 10 k-points) to 66 s (80 atoms, 12 k-points) on 16 vCPUs (AMD EPYC), summing to 45 min.", "r²SCAN DFPT permittivity and Born charges with their ground state (16 atoms, 64 k-points, 288-point k-mesh for the density and further k-points of its own for the field's response): 2.4 min on 16 vCPUs (AMD EPYC).", "phono3py and FourPhonon, phonon Boltzmann transport with three-phonon scattering and randomly sampled four-phonon processes, after a fit of force constants to given forces (16 atoms, 507 three-phonon q-points): 5.8 min on 16 vCPUs (AMD EPYC).", "Together these used 14 vCPU-hours."]}}